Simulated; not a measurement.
{"formula": "BaCuSeF", "space_group": "P4/nmm", "property": "point defect", "of": {"defect": "N on Se's site"}, "method": {"name": "HSE06 supercell at one k-point, with the atoms held where r²SCAN left them after a search in PBEsol, and corrected for its size", "program": "VASP 6.6.1, with our DFT code for the band gap and the permittivities, and pydefect 0.10.1 for the correction", "known_error": "Only two deep acceptors' levels were checked, which were 0.06 and 0.13 eV deeper than measured."}, "notes": ["Charges from +1 to −1 were calculated, in a supercell of 64 atoms whose images lie 11.9 Å apart. There, at one mean-value k-point, away from Γ, VASP relaxed eight defect structures with PBEsol, and then, with r²SCAN, the best at each charge that the defect held. A relaxation stops, often at its first step in the second functional, once it is predicted to gain under 4 meV more in the first or 8 meV in the second, and that gain is counted. One that runs out of steps may have up to 50 meV left. The size correction (after Kumagai and Oba) uses a static permittivity of 12.3 to 13.3 by axis.", "Each charge's spin was chosen in PBEsol, at a k-point that splits degenerate levels, so a higher one may be the true one. Only the nearest neighbours are listed, so longer bonds may be left out.", "The remaining notes are on the crystal's structure and ground state.", "r²SCAN puts Cu's and Ag's filled d levels too high, so such a compound's gap is typically 0.6 to 1.1 eV too narrow, and can close."], "caution": "Some of these results are doubtful; see the notes after them.", "values": {"host_band_gap_eV": 2.55, "stable_charges": null, "transition_levels": null}, "structure": {"origin_choice": 2, "cell": {"a": 4.221, "c": 9.17}, "sites": [["Ba", "2c", 0.25, 0.25, 0.3288], ["Cu", "2a", 0.75, 0.25, 0], ["Se", "2c", 0.25, 0.25, 0.8483], ["F", "2b", 0.75, 0.25, 0.5]], "relaxed_in": "r²SCAN", "starting_structure": "a calculated one from the Materials Project"}, "ground_state": {"method": "r²SCAN", "program": "our DFT code", "energy_above_hull_meV_per_atom": 0, "magnetic_order": "none"}, "notes_on_the_results": {"notes": ["VASP then ran HSE06 on two of the defect's structures and on the perfect cell, with the atoms held. Those are the states that were stable in r²SCAN or might become so, and the hybrid hasn't tested any other charge. The valence-band top is the perfect cell's highest level, moved by r²SCAN's step from its k-point to the true top, and the gap of 2.5 eV is HSE06's by our DFT code.", "A charge of +1 isn't counted, since its last carriers are probably the band's own, which only so small a cell holds near the defect.", "As the Fermi level rises through the gap, the defect's charge seems to go from +1 to −1. (+1/−1) isn't settled: at a charge of 0, the search for a trapped hole found only one that has at most a quarter of its orbital on any one atom, and whose depth this method can't give. Such a carrier can still be a small polaron that one atom shares with its neighbours. By r²SCAN or r²SCAN+rVV10, with the self-interaction taken out, most that we examined had over two thirds of their orbital on seven atoms. Whatever that state's energy, the charges +1 and −1 cross 0.48 eV above the valence-band top and 2.07 eV below the conduction-band bottom, so the acceptor level is at least that deep. The charge of +1 may not be stable at all, since the state at a charge of 0 may lie lower.", "Counting from the valence-band top, the study from r²SCAN's energies, in the same gap, has (+1/−1) unsettled at 0.47 eV. Not all of that study's levels are settled.", "At a charge of −1, it has 4 Cu at 2.00 to 2.06 Å and 4 Ba at 3.29 to 3.37 Å, where Se had 4 Cu at 2.53 Å and 4 Ba at 3.40 Å. At a charge of +1, with two unpaired electrons and 30% of the atoms' spin on one N, it has 4 Cu at 1.95 to 1.99 Å, where Se had 4 Cu at 2.53 Å and 4 Ba at 3.40 Å (of which 4 Ba are now 3.66 to 3.71 Å away), and lies 0.5 Å off the site.", "HSE06 often makes so wide a gap too narrow, by a few tenths of an eV or, in the widest, by over 2 eV, so levels may lie further from one edge or both than is given, and one just inside the true gap may be missed."]}, "run_times": {"this_property": ["Our DFT code, r²SCAN single point (8 atoms, 64 k-points): 8 s on 4 vCPUs (AMD EPYC).", "Our DFT code, HSE06 single point (8 atoms, 64 k-points): 27 s on 16 vCPUs (AMD EPYC).", "Our DFT code, r²SCAN single point with band energies (8 atoms, 128 k-points, bands at 4 k-points): 11 s on 4 vCPUs (AMD EPYC).", "Our DFT code, r²SCAN DFPT Γ-point phonons, permittivity and Born charges with their ground state (8 atoms, 100 k-points, further k-points of its own for the field's response): 45 s on 16 vCPUs (AMD EPYC).", "pydefect, finite-size charge corrections, 14 runs: 2 to 4 s each on 4 vCPUs (AMD EPYC), summing to 42 s.", "Its runs, timed or not, include those on the perfect crystal, and the semilocal search for the defect's structures."]}}